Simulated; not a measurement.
{"formula": "CsLaP4O12", "space_group": "P2_1", "property": "relaxed structure and ground state", "method": {"name": "PBE0", "program": "dft", "in_general": "The crystal is relaxed with density functional theory in a plane-wave PAW code, using PBE0, a hybrid functional with a quarter of exact exchange, with spin. DFT starts from a learned potential's guess (PET-MAD or PET-OMat) where that lies near the starting structure, and from the starting structure too where the guess goes far. A few collinear magnetic orders are tried wherever a moment survives, and the relaxation keeps the starting symmetry unless such an order lowers it. All this is at 0 K, for perfectly ordered crystals, without zero-point energy, spin–orbit coupling, a Hubbard U or long-range dispersion forces. Here r²SCAN relaxes each crystal first and searches its magnetic orders. PBE0 then relaxes it again on a coarser k-mesh, and its energy is corrected to the usual mesh by the change that r²SCAN shows between the two. In HSE06, where we tested it, that leaves an error of about 2 meV per atom in an insulator, and up to 20 in a metal. Where both functionals give a crystal no moments and a gap of over 0.15 eV, and r²SCAN shows that the coarser mesh displaces its structure, that is corrected in the same way."}, "structure": {"cell": {"a": 7.275, "b": 9.352, "c": 8.911, "beta": 99.34}, "sites": [["Cs", "2a", 0.173, 0.0026, 0.1748], ["La", "2a", 0.2982, 0.8352, 0.6984], ["P", "2a", 0.1474, 0.4593, 0.5437], ["P", "2a", 0.1951, 0.4102, 0.2281], ["P", "2a", 0.4151, 0.6123, 0.0751], ["P", "2a", 0.4381, 0.2266, 0.6247], ["O", "2a", 0.0038, 0.8684, 0.8154], ["O", "2a", 0.0387, 0.8909, 0.4911], ["O", "2a", 0.1653, 0.5934, 0.6334], ["O", "2a", 0.2275, 0.4885, 0.3901], ["O", "2a", 0.2297, 0.5395, 0.119], ["O", "2a", 0.2858, 0.3465, 0.6363], ["O", "2a", 0.3426, 0.3002, 0.2291], ["O", "2a", 0.3506, 0.0843, 0.5941], ["O", "2a", 0.355, 0.685, 0.9287], ["O", "2a", 0.4288, 0.7812, 0.4712], ["O", "2a", 0.4288, 0.008, 0.9088], ["O", "2a", 0.4566, 0.7344, 0.202]], "relaxed_in": "PBE0", "starting_structure": "a measured one from the Crystallography Open Database", "before_relaxation": {"space_group": "P2_1", "cell": {"a": 7.218, "b": 9.254, "c": 8.864, "beta": 99.38}, "sites": [["Cs", "2a", 0.174, 0, 0.1749], ["La", "2a", 0.2978, 0.8346, 0.6973], ["P", "2a", 0.1474, 0.459, 0.544], ["P", "2a", 0.1946, 0.411, 0.2282], ["P", "2a", 0.4168, 0.6121, 0.0731], ["P", "2a", 0.4393, 0.2267, 0.6251], ["O", "2a", 0.005, 0.8675, 0.8175], ["O", "2a", 0.0374, 0.8892, 0.489], ["O", "2a", 0.1624, 0.5924, 0.6349], ["O", "2a", 0.2231, 0.4913, 0.3886], ["O", "2a", 0.2305, 0.54, 0.117], ["O", "2a", 0.2875, 0.3465, 0.6333], ["O", "2a", 0.3433, 0.3007, 0.2329], ["O", "2a", 0.3521, 0.0841, 0.5941], ["O", "2a", 0.3567, 0.6851, 0.9257], ["O", "2a", 0.423, 0.7828, 0.4651], ["O", "2a", 0.4263, 0.0062, 0.9106], ["O", "2a", 0.4607, 0.7361, 0.1993]]}}, "values": {"volume_Å3_per_atom": 16.62, "density_g_per_cm3": 3.26, "formation_energy_eV_per_atom": -2.605, "band_gap_eV": 7.91, "least_direct_gap_eV": 7.94, "magnetic_order": "none"}, "measured": ["Measured at an unlisted temperature: a = 7.218 Å, b = 9.254 Å, c = 8.864 Å and β = 99.38° (Sun et al., Acta Crystallographica E, 2004; COD 2203259). The relaxed volume is 2.4% larger. In the measured cell, the relaxed fractional coordinates put every atom within 0.07 Å of its measured place."], "notes_on_the_results": {"notes": ["Relaxed CsLaP₄O₁₂: space group P2_1, 36 atoms in the primitive cell, 16.62 Å³ per atom, 3.26 g/cm³", "Neighbours: Cs has 10 O at 3.05 to 3.83 Å [2 more O at 4.04 to 4.07 Å]. La has 8 O at 2.43 to 2.61 Å. P1, P2, P3 and P4 have 4 O at 1.47 to 1.62 Å. O1 has 1 P at 1.49 Å, 1 La at 2.55 Å and 2 Cs at 3.47 and 3.66 Å. O2, O3, O7 and O11 have 1 P at 1.48 to 1.49 Å, 1 La at 2.47 to 2.61 Å and 1 Cs at 3.05 to 3.33 Å. O4 and O6 have 2 P at 1.59 to 1.60 Å (132 to 145° apart). O5 and O12 have 2 P at 1.60 to 1.62 Å (131 to 133° apart) and 1 Cs at 3.23 to 3.61 Å. O8 and O10 have 1 P at 1.48 Å, 1 La at 2.43 to 2.56 Å and 1 Cs at 3.62 to 3.83 Å. O9 has 1 P at 1.47 Å and 1 La at 2.47 Å. The shortest Cs–P distance is 3.71 Å.", "Formation energy: −2.605 eV per atom, from bcc Cs (space group Im-3m), double hcp La (space group P6_3/mmc), black P (space group Cmce; measured enthalpies usually start from red P or else from white P, which lies higher) and O₂ molecules.", "Magnetism: no moments.", "r²SCAN had relaxed the crystal to 16.51 Å³ per atom.", "Band gap (PBE0): 7.91 eV, indirect, from the zone-boundary point k = (0.5, 0, 0) to Γ. The least direct gap is 7.94 eV, at Γ. On this structure r²SCAN's gap is 6.01 eV, and direct, at the zone-boundary point k = (0.5, 0, 0). Here k is in the reciprocal axes of the conventional cell."]}, "run_times": {"this_calculation": ["The learned potential PET-MAD, first guess at the structure, which DFT may not use (36 atoms): 20 s on 4 vCPUs (AMD EPYC).", "r²SCAN single point, 3 runs (36 atoms): from 14 s to 22 s (both of those: 60 k-points) on 16 vCPUs (AMD EPYC), summing to 54 s.", "r²SCAN single point (36 atoms, 6 k-points): 20 s on 4 vCPUs (AMD EPYC).", "r²SCAN relaxation (36 atoms, 16 k-points, 9 steps): 30 s on 16 vCPUs (AMD EPYC).", "PBE0 relaxation (36 atoms, 6 k-points, 8 steps): 70 s on 16 vCPUs (AMD EPYC).", "r²SCAN single point with band energies, 2 runs (36 atoms, 16 k-points): 31 s (bands at 70 k-points) and 1.8 min (bands at 38 k-points) on 16 vCPUs.", "PBE0 single point with band energies (36 atoms, 12 k-points, bands at 4 k-points): 50 s on 16 vCPUs (AMD EPYC).", "Together these used 94 vCPU-minutes."]}}